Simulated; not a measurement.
{"formula": "VO(PO4)", "space_group": "Pnma", "property": "phonon spectrum", "method": {"name": "harmonic phonons by finite displacements in r²SCAN", "program": "The DFT code for the forces and phonopy 4.13 for the interpolation, with our own scripts for the force constants and sums", "known_error": "In our tests of r²SCAN on insulators without moments, the highest optical frequency at Γ, without any longitudinal shift, was typically 1.3% from the measured one (91 crystals) and the entropy at 298 K 1.2% (62), with nine in ten within about 6 and 4%, but one soft polar mode was 30% too low."}, "notes": ["The force constants are from frozen waves at 8 distinct wavevectors, on a superlattice that is at least 12 Å across.", "The LO–TO splitting is from Born charges and ε∞ found by perturbation theory with r²SCAN.", "The optical frequencies at Γ are without the shift of the longitudinal modes.", "The sums over the modes are given whether or not the crystal survives to each temperature, and leave out anharmonicity and thermal expansion.", "An instability between the calculated wavevectors could be missed, as could a weak one to a uniform strain.", "The Debye temperature is that of a Debye spectrum with the same mean frequency, and can lie far from the usual one, which rests on the sound waves.", "The dispersion's lines are in the reciprocal axes of the conventional cell, and run from Γ up to the wave that doubles the primitive cell. A point with * is interpolated, which is least sure for the lowest branches, and can make a real mode imaginary. At ζ = 0 the longitudinal modes have their shift for that direction.", "Wavevectors q are in the reciprocal axes of the conventional cell.", "The remaining notes are on the crystal's structure and ground state.", "In our tests on thirteen oxides of pentavalent V, the gap in r²SCAN was from 13% narrower than the measured one to 30% wider, and more often wider."], "values": {"has_imaginary_modes": false, "highest_frequency_cm-1": 1199, "optical_frequencies_at_gamma_cm-1": [73, 82, 93, 102, 126, 135, 137, 144, 146, 148, 151, 171, 174, 178, 188, 214, 219, 224, 231, 277, 287, 288, 294, 298, 299, 310, 312, 314, 315, 323, 328, 331, 334, 346, 347, 353, 372, 402, 407, 411, 417, 426, 427, 427, 434, 442, 467, 468, 483, 563, 569, 583, 591, 596, 601, 603, 606, 639, 644, 652, 652, 917, 921, 944, 986, 997, 999, 1001, 1002, 1005, 1009, 1013, 1014, 1049, 1052, 1061, 1070, 1072, 1136, 1153, 1167], "highest_longitudinal_frequency_at_gamma_cm-1": 1199, "frequencies_at_zone_boundary_cm-1": {"q = (1/2, 0, 1/2)": [50, 50, 70, 70, 82, 82, 114, 114, 125, 125, 141, 141, 165, 165, 185, 185, 192, 192, 202, 202, 217, 217, 276, 276, 287, 287, 310, 310, 317, 317, 319, 319, 322, 322, 334, 334, 354, 354, 381, 381, 386, 386, 407, 407, 426, 426, 426, 426, 456, 456, 479, 479, 567, 567, 589, 589, 598, 598, 603, 603, 652, 652, 657, 657, 936, 936, 984, 984, 999, 999, 1002, 1002, 1008, 1008, 1036, 1036, 1054, 1054, 1055, 1055, 1105, 1105, 1181, 1181], "q = (1/2, 0, 0)": [66, 66, 66, 66, 99, 99, 105, 105, 116, 116, 144, 144, 157, 157, 157, 157, 186, 186, 216, 216, 232, 232, 280, 280, 283, 283, 307, 307, 314, 314, 320, 320, 332, 332, 337, 337, 354, 354, 373, 373, 407, 407, 423, 423, 423, 423, 430, 430, 454, 454, 479, 479, 566, 566, 590, 590, 590, 590, 599, 599, 645, 645, 657, 657, 920, 920, 985, 985, 998, 998, 1003, 1003, 1008, 1008, 1037, 1037, 1050, 1050, 1067, 1067, 1132, 1132, 1167, 1167], "q = (0, 0, 1/2)": [66, 66, 80, 80, 82, 82, 100, 100, 129, 129, 132, 132, 161, 161, 174, 174, 195, 195, 205, 205, 231, 231, 276, 276, 287, 287, 303, 303, 304, 304, 313, 313, 329, 329, 341, 341, 347, 347, 354, 354, 405, 405, 421, 421, 423, 423, 432, 432, 459, 459, 504, 504, 566, 566, 590, 590, 590, 590, 605, 605, 630, 630, 669, 669, 933, 933, 998, 998, 1002, 1002, 1003, 1003, 1007, 1007, 1018, 1018, 1052, 1052, 1067, 1067, 1104, 1104, 1185, 1185], "q = (0, 1/2, 1/2)": [68, 68, 87, 87, 101, 101, 146, 146, 164, 164, 168, 168, 190, 190, 198, 198, 202, 202, 208, 208, 222, 222, 256, 256, 263, 263, 288, 288, 310, 310, 322, 322, 326, 326, 366, 366, 368, 368, 395, 395, 412, 412, 423, 423, 426, 426, 437, 437, 475, 475, 475, 475, 533, 533, 552, 552, 608, 608, 623, 623, 637, 637, 669, 669, 928, 928, 937, 937, 1003, 1003, 1004, 1004, 1012, 1012, 1051, 1051, 1056, 1056, 1068, 1068, 1157, 1157, 1185, 1185], "q = (0, 1/2, 0)": [84, 84, 102, 102, 118, 118, 125, 125, 151, 151, 176, 176, 186, 186, 198, 198, 198, 198, 220, 220, 226, 226, 238, 238, 272, 272, 275, 275, 314, 314, 319, 319, 349, 349, 362, 362, 368, 368, 394, 394, 404, 404, 416, 416, 432, 432, 455, 455, 472, 472, 476, 476, 530, 530, 547, 547, 619, 619, 624, 624, 649, 649, 655, 655, 928, 928, 934, 934, 1000, 1000, 1005, 1005, 1013, 1013, 1047, 1047, 1063, 1063, 1066, 1066, 1160, 1160, 1188, 1188], "q = (1/2, 1/2, 0)": [98, 98, 98, 98, 118, 118, 118, 118, 160, 160, 160, 160, 187, 187, 187, 187, 208, 208, 208, 208, 249, 249, 249, 249, 268, 268, 268, 268, 308, 308, 308, 308, 359, 359, 359, 359, 389, 389, 389, 389, 405, 405, 405, 405, 445, 445, 445, 445, 469, 469, 469, 469, 539, 539, 539, 539, 614, 614, 614, 614, 656, 656, 656, 656, 932, 932, 932, 932, 1004, 1004, 1004, 1004, 1034, 1034, 1034, 1034, 1060, 1060, 1060, 1060, 1173, 1173, 1173, 1173], "q = (1/2, 1/2, 1/2)": [99, 99, 99, 99, 114, 114, 114, 114, 171, 171, 171, 171, 182, 182, 182, 182, 198, 198, 198, 198, 250, 250, 250, 250, 268, 268, 268, 268, 311, 311, 311, 311, 364, 364, 364, 364, 386, 386, 386, 386, 417, 417, 417, 417, 424, 424, 424, 424, 469, 469, 469, 469, 536, 536, 536, 536, 624, 624, 624, 624, 654, 654, 654, 654, 932, 932, 932, 932, 1003, 1003, 1003, 1003, 1035, 1035, 1035, 1035, 1059, 1059, 1059, 1059, 1170, 1170, 1170, 1170]}, "dispersion_cm-1": {"(ζ, 0, 0)": {"ζ = 0": [0, 0, 0, 73, 82, 93, 102, 126, 135, 137, 144, 146, 148, 152, 171, 174, 178, 188, 214, 224, 225, 231, 277, 287, 288, 294, 298, 300, 311, 312, 314, 315, 323, 328, 331, 346, 347, 353, 372, 402, 407, 411, 417, 419, 426, 427, 427, 434, 442, 467, 468, 483, 563, 569, 583, 591, 596, 601, 603, 606, 639, 644, 652, 652, 917, 921, 979, 986, 997, 999, 1001, 1002, 1005, 1013, 1014, 1045, 1052, 1061, 1070, 1072, 1124, 1136, 1153, 1181], "ζ = 1/4*": [37, 40, 45, 76, 86, 96, 102, 124, 126, 129, 143, 144, 148, 154, 162, 172, 177, 199, 205, 222, 227, 235, 277, 282, 285, 293, 303, 303, 311, 313, 320, 323, 323, 328, 332, 340, 352, 353, 368, 393, 407, 409, 419, 421, 425, 425, 428, 433, 445, 462, 473, 482, 564, 568, 585, 589, 594, 598, 600, 602, 642, 644, 654, 655, 918, 921, 981, 986, 998, 999, 1001, 1004, 1004, 1011, 1021, 1046, 1049, 1056, 1068, 1070, 1127, 1135, 1157, 1177], "ζ = 1/2": [66, 66, 66, 66, 99, 99, 105, 105, 116, 116, 144, 144, 157, 157, 157, 157, 186, 186, 216, 216, 232, 232, 280, 280, 283, 283, 307, 307, 314, 314, 320, 320, 332, 332, 337, 337, 354, 354, 373, 373, 407, 407, 423, 423, 423, 423, 430, 430, 454, 454, 479, 479, 566, 566, 590, 590, 590, 590, 599, 599, 645, 645, 657, 657, 920, 920, 985, 985, 998, 998, 1003, 1003, 1008, 1008, 1037, 1037, 1050, 1050, 1067, 1067, 1132, 1132, 1167, 1167]}, "(0, ζ, 0)": {"ζ = 0": [0, 0, 0, 73, 82, 93, 102, 126, 135, 137, 144, 146, 148, 151, 171, 174, 178, 188, 214, 219, 224, 231, 277, 288, 294, 298, 299, 304, 310, 312, 314, 315, 323, 328, 331, 334, 346, 347, 372, 397, 402, 407, 411, 426, 427, 427, 434, 442, 467, 468, 483, 517, 563, 583, 591, 595, 596, 601, 603, 606, 639, 644, 652, 652, 917, 921, 944, 986, 997, 1001, 1002, 1005, 1009, 1013, 1014, 1049, 1052, 1061, 1070, 1072, 1136, 1153, 1167, 1196], "ζ = 1/4*": [49, 54, 95, 100, 107, 107, 131, 133, 140, 142, 143, 154, 160, 180, 181, 183, 196, 201, 209, 216, 225, 230, 250, 265, 276, 278, 294, 299, 310, 317, 319, 320, 326, 332, 341, 343, 363, 367, 377, 401, 402, 409, 412, 416, 416, 437, 449, 455, 465, 473, 481, 509, 532, 539, 569, 575, 612, 615, 616, 624, 641, 648, 652, 654, 919, 921, 940, 962, 1000, 1001, 1002, 1006, 1011, 1014, 1031, 1053, 1054, 1061, 1069, 1070, 1146, 1157, 1173, 1195], "ζ = 1/2": [84, 84, 102, 102, 118, 118, 125, 125, 151, 151, 176, 176, 186, 186, 198, 198, 198, 198, 220, 220, 226, 226, 238, 238, 272, 272, 275, 275, 314, 314, 319, 319, 349, 349, 362, 362, 368, 368, 394, 394, 404, 404, 416, 416, 432, 432, 455, 455, 472, 472, 476, 476, 530, 530, 547, 547, 619, 619, 624, 624, 649, 649, 655, 655, 928, 928, 934, 934, 1000, 1000, 1005, 1005, 1013, 1013, 1047, 1047, 1063, 1063, 1066, 1066, 1160, 1160, 1188, 1188]}, "(0, 0, ζ)": {"ζ = 0": [0, 0, 0, 73, 82, 93, 102, 126, 136, 137, 144, 146, 148, 151, 172, 174, 178, 188, 214, 219, 224, 231, 277, 287, 288, 294, 298, 299, 310, 312, 314, 315, 323, 328, 331, 334, 346, 347, 353, 372, 402, 407, 411, 417, 426, 427, 434, 441, 442, 468, 483, 532, 563, 569, 583, 591, 596, 601, 603, 608, 643, 644, 652, 652, 917, 944, 986, 997, 999, 1001, 1002, 1005, 1009, 1013, 1014, 1033, 1049, 1052, 1070, 1072, 1074, 1136, 1167, 1199], "ζ = 1/4*": [38, 45, 47, 69, 77, 103, 104, 120, 126, 136, 138, 143, 143, 161, 166, 176, 190, 193, 208, 218, 226, 228, 277, 282, 287, 288, 301, 305, 308, 309, 313, 313, 327, 328, 332, 335, 345, 349, 355, 365, 404, 409, 410, 419, 424, 428, 433, 434, 450, 466, 488, 524, 564, 568, 585, 591, 594, 596, 603, 607, 630, 641, 660, 664, 923, 940, 991, 998, 999, 1001, 1003, 1004, 1010, 1013, 1014, 1026, 1050, 1052, 1068, 1069, 1086, 1123, 1175, 1195], "ζ = 1/2": [66, 66, 80, 80, 82, 82, 100, 100, 129, 129, 132, 132, 161, 161, 174, 174, 195, 195, 205, 205, 231, 231, 276, 276, 287, 287, 303, 303, 304, 304, 313, 313, 329, 329, 341, 341, 347, 347, 354, 354, 405, 405, 421, 421, 423, 423, 432, 432, 459, 459, 504, 504, 566, 566, 590, 590, 590, 590, 605, 605, 630, 630, 669, 669, 933, 933, 998, 998, 1002, 1002, 1003, 1003, 1007, 1007, 1018, 1018, 1052, 1052, 1067, 1067, 1104, 1104, 1185, 1185]}}, "density_of_states": {"bin_width_cm-1": 100, "percent_of_modes": [5, 15, 12, 15, 14, 6, 9, 0, 0, 6, 14, 5]}, "mean_frequency_cm-1": 505, "mean_frequency_by_element_cm-1": {"V": 370, "P": 629, "O": 507}, "debye_temperature_of_the_mean_frequency_K": 969, "widest_gap_cm-1": 242, "branch_groups": [{"branches": 64, "range_cm-1": [0, 669], "kinetic_energy_percent": {"O": 71, "V": 17, "P": 12}}, {"branches": 20, "range_cm-1": [911, 1199], "kinetic_energy_percent": {"O": 72, "P": 22}}], "zero_point_energy_meV_per_atom": 93.9, "vibrational_free_energy_meV_per_atom": {"50 K": 94, "100 K": 93, "200 K": 86, "298 K": 73, "600 K": 3, "1000 K": -141}, "vibrational_entropy_J_per_K_mol_atoms": {"50 K": 0.9, "100 K": 3.5, "200 K": 9.7, "298 K": 15.3, "600 K": 28.5, "1000 K": 40.1}, "isochoric_heat_capacity_J_per_K_mol_atoms": {"50 K": 2.1, "100 K": 5.9, "200 K": 12.1, "298 K": 15.9, "600 K": 21.4, "1000 K": 23.5}, "isochoric_specific_heat_at_298_K_J_per_g_K": 0.689, "mean_on_site_force_constant_N_per_m": {"V": 634, "P": 942, "O": 348}, "rms_displacement_along_one_axis_at_298_K_Å": {"V": 0.081, "P": 0.076, "O": 0.103}, "rms_displacement_along_one_axis_at_0_K_Å": {"V": 0.04, "P": 0.04, "O": 0.06}, "rms_displacement_by_axis_at_298_K_Å": {"V": {"a": 0.085, "b": 0.069, "c": 0.086}, "P": {"a": 0.088, "b": 0.063, "c": 0.076}, "O": {"a": 0.11, "b": 0.099, "c": 0.1}}}, "measured": ["Measured on VOPO4 (phase not stated): standard entropy 125.1 J/(mol K) (298 K)."], "structure": {"cell": {"a": 7.654, "b": 6.151, "c": 7.08}, "sites": [["V", "4c", 0.1735, 0.25, 0.232], ["P", "4c", 0.3803, 0.25, 0.618], ["O", "4c", 0.0485, 0.25, 0.9978], ["O", "4c", 0.2177, 0.25, 0.4875], ["O", "4c", 0.3658, 0.25, 0.1545], ["O", "8d", 0.1258, 0.5503, 0.246]], "relaxed_in": "r²SCAN", "starting_structure": "a measured one from the Crystallography Open Database"}, "ground_state": {"method": "r²SCAN", "program": "dft", "energy_above_hull_meV_per_atom": 0, "magnetic_order": "none"}, "notes_on_the_results": {"notes": ["The zone's boundary is listed only where a wave doubles the cell. The softest mode there has 57% of its kinetic energy on O, 31% on V and 12% on P, and moves the atoms mostly along b. O moves furthest."]}, "run_times": {"this_property": ["r²SCAN single point (28 atoms, 96 k-points): 35 s on 4 vCPUs (AMD EPYC).", "r²SCAN single point, 109 runs: from 12 s (28 atoms, 96 k-points) to 67 s (56 atoms, 48 k-points) on 16 vCPUs, summing to 65 min.", "r²SCAN DFPT permittivity and Born charges with their ground state (28 atoms, 48 k-points, further k-points of its own for the field's response): 31 s on 16 vCPUs (AMD EPYC).", "phonopy, phonon spectrum and thermal properties from given force constants (28 atoms): 5 s on 4 vCPUs (AMD EPYC).", "phonopy, phonon density of states from given force constants (28 atoms): 3 s on 4 vCPUs (AMD EPYC).", "phonopy, phonon dispersion from given force constants (28 atoms): 3 s on 4 vCPUs (AMD EPYC).", "Together these used 18 vCPU-hours."]}}